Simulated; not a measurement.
{"formula": "Sr2Zn4Ga", "space_group": "P2_1/m", "property": "orbital make-up of the electronic states", "method": {"name": "r²SCAN, with Löwdin's projections of the states", "program": "our DFT code", "known_error": "In our tests on 61 crystals, our DFT code and VASP agreed within 0.05 eV on a centre and 1 point on a share nine times in ten, but another choice of orbitals often changes a share by 10 to 60% of itself, and typically moves a centre by 0.1 eV, or by 0.3 for an early metal's d and 0.7 for a metal's p."}, "notes": ["Our DFT code projects the states on free atoms' orbitals, made orthogonal by Löwdin's method, and our own script averages over energy, so counts and shares are approximate.", "A shell's centre is the mean energy of the middle 80% of its filled states, over all its element's atoms, and its marks are the means around their 10% and 90% points. Its count includes its share of the bonds, so a formally empty shell has one too.", "In our tests against measurement (in arXiv:1505.05245 and arXiv:2007.11150), r²SCAN put the d states of Zn and Cd 1.6 to 3.2 eV too high.", "Energies are from the Fermi level, and states are counted down to −17 eV. A shell may have gaps between its marks, so its centre is a mean and needn't be a level. Weight in a distant band can pull a mark far out, and the centre too.", "Densities of states are of both spins, and are converged to about 5%, except beside narrow peaks and in dips. Those at the Fermi level are averaged over about 0.1 eV, so beside a steep edge they take in its tail.", "The rest of the states lies in shells that aren't named, such as most elements' outer s, or in no orbital, as between the atoms. Most metals' empty p shells aren't projected on, so their neighbours' counts and shares take in part of that weight.", "The empty d shell of Sr is projected on for the shares, and not for the counts.", "The d shell of Sr is wide enough to take in part of the neighbours' states, so its weight at the Fermi level can be too high."], "structure": {"cell": {"a": 6.103, "b": 6.132, "c": 8.706, "beta": 106.02}, "sites": [["Sr", "2e", 0.1196, 0.25, 0.4019], ["Sr", "2e", 0.751, 0.25, 0.9796], ["Zn", "2e", 0.3011, 0.25, 0.0849], ["Zn", "2e", 0.6916, 0.25, 0.5946], ["Zn", "4f", 0.424, 0.5364, 0.6896], ["Ga", "2e", 0.1509, 0.25, 0.7807]], "relaxed_in": "r²SCAN", "starting_structure": "a calculated one from the Alexandria database"}, "values": {"filled_shells": {"Zn 3d": {"electrons_per_atom": 10.0, "centre_eV": -7.46, "lower_mark_eV": -7.9, "upper_mark_eV": -7.0}, "Ga 4s": {"electrons_per_atom": 1.7, "centre_eV": -6.05, "lower_mark_eV": -8.1, "upper_mark_eV": -2.3}, "Ga 4p": {"electrons_per_atom": 3.5, "centre_eV": -1.94, "lower_mark_eV": -4.8, "upper_mark_eV": -0.4}}, "states_at_the_fermi_level_per_eV_per_atom": 0.43, "mean_states_per_eV_per_atom_in_ranges_from_the_fermi_level": {"−1.5 to 0 eV": 0.44, "−0.3 to 0 eV": 0.45, "0 to 0.3 eV": 0.44, "0 to 1.5 eV": 0.43}, "shares_at_the_fermi_level_percent": {"Sr 4d": 44, "Ga 4p": 15, "Ga 4s": 1, "Zn 3d": 1, "the rest": 39}, "states_at_the_fermi_level_per_eV_per_atom_of_its_element": {"Sr 4d": 0.66, "Zn 3d": 0.007, "Ga 4s": 0.043, "Ga 4p": 0.46}}, "ground_state": {"method": "r²SCAN", "program": "our DFT code", "energy_above_hull_meV_per_atom": 48, "magnetic_order": "none"}, "notes_on_the_results": {"notes": ["Within 1.5 eV of the Fermi level the density of states, per eV and atom and averaged over about 0.1 eV, is highest (0.56) at +0.50 eV. Within 1.5 eV of the Fermi level it is lowest (0.33) at +1.25 eV."]}, "run_times": {"this_property": ["Our DFT code, r²SCAN single point with density of states, 2 runs (14 atoms, 180 k-points, 968-point k-mesh for the density of states): 67 s to 1.8 min each on 16 vCPUs (Intel Xeon).", "Of these, the runs added for the analysis of the shells (methods run: r²SCAN) used 18 vCPU-minutes.", "Of these, the runs added for the analysis of the Fermi level (methods run: r²SCAN) used 28 vCPU-minutes.", "A calculation may also rest on runs that weren't added for it."]}}